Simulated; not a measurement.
{"material": "amorphous SiO₂/largely crystalline HfO₂ with an oxide layer of 75% Li and 25% Pr", "family": "dipole layers between amorphous silica and largely crystalline hafnia", "design": {"dopant": "Pr", "codopant": "Li", "share": 75}, "added_cations_1e14_per_cm2": {"Li": 5.44, "Pr": 1.81}, "method": "Learned potentials made this structure. NEP89 quenched the two films, and PET-MAD relaxed them, and then, with every mass set to 25 u, melted the middle of the stack at 5000 K, held it at 3200 K for 4.5 ps, cooled it to 1400 K in 9 ps and then to 100 K, and relaxed it. r²SCAN in our DFT code at 500 eV (PAW, Γ point, dipole correction) then relaxed it for up to 12 steps, towards 0.12 eV/Å. Atoms tagged 0 stayed where the potentials put them, and those tagged 2 moved as one body. The undoped stacks' and crystalline oxides' values were calculated beforehand in our DFT code, with the same PAW files. A threshold shift is the vacuum step of a blank, which is the same stack with a layer of HfO₂, less this stack's. The learned potential is poor for open 4f shells, so it melted La in place of Pr, and only the DFT relaxation tells the two apart. There Pr is trivalent, with its 4f electrons held in the core, so their levels are left out of the gap.", "check_against_measurements": "This method missed its check: for six elements, differences between mean shifts were 0.32 V off, where 0.25 was allowed and predicting no change gives 0.44. That supports a large change's direction, and not its size. The other quantities are unchecked. No measured shift was compared for Li. No measured shift was compared for Pr.", "limits": "There is no silicon channel, gate metal or fixed charge, and the layer was put at the interface by hand. The potentials have no explicit long-range electrostatics. PET-MAD's energies favour large dipoles more than r²SCAN's do, so it probably exaggerates differences between layers. The slab's free faces can set its gap. The melt's height is fixed by an assumed volume for each oxide, which the added thickness mostly repeats.", "note": "This is one small glass. Its step scatters from glass to glass by 0.6 to 1.2 V, depending on the layer, so only the mean of many is a prediction. A state's shares are as our DFT code divides it among the atoms, and another division would give other shares.", "caution": "Some of these results are doubtful; see the notes after them.", "zero_of_the_shifts": "The blank only adds HfO₂ to HfO₂, which should shift nothing, yet its vacuum step lies 0.26 ± 0.05 V from that of the stack with no layer, for an unknown cause. So the zero of these shifts is unsure by about that much, and those from the blank were mostly more negative than the measured ones.", "threshold_shift_of_all_cells_V": {"mean": -0.906, "standard_error": 0.068, "cells": 128, "mean_from_the_stack_with_no_layer": -0.641}, "r2SCAN": {"vacuum_step_hafnia_less_silica_eV": 0.148, "slab_gap_eV": 3.804, "highest_filled_state_shares": {"O": 0.94, "Si": 0.0, "Hf": 0.04, "Li": 0.02, "Pr": 0.0}, "lowest_empty_state_shares": {"O": 0.57, "Si": 0.07, "Hf": 0.32, "Li": 0.03, "Pr": 0.02}, "threshold_shift_V": -1.238, "largest_force_left_eV_per_angstrom": 0.206, "dopants": {"Li": {"effective_coordination_number": 2.94, "oxygen_bond_angstrom": 1.97, "share_of_its_oxygens_on_Si": 0.53, "share_of_its_oxygens_on_Hf": 0.53}, "Pr": {"effective_coordination_number": 4.91, "oxygen_bond_angstrom": 2.4, "share_of_its_oxygens_on_Si": 0.3, "share_of_its_oxygens_on_Hf": 0.7}}, "Si_O_Si_bridges": 43, "oxygens_on_one_Si": 10, "O_O_bonds": 0}, "structure_from_the_learned_potentials": {"cell_angstrom": [10.5, 10.5, 28.0], "elements": "O O O Si O O Si Si O O O O O O Si O O Si Si O O O Si O O Si Si Si Si O O O Si Si O O O O O O O O O Si O Si O O O O O O Si Si Si O Si O Si O Si O O Si O Si Si O O O O O O O Hf Hf O O O Hf O O O Hf O Hf Hf O O O O Hf O Hf O O Hf O Hf O Hf O O Hf O Hf O O O O O O Hf O O O O Hf Hf Hf O O O O O Hf O Hf O O O Hf Hf Hf O O Hf O Hf O O O O O Li Pr Pr Li O O O Li Li Li O Li O O", "tags": "01010100010011000111100111110000001010000111001100110011100000001111001121211112211112222111111121111222212212222111221122211112121121122122112111111111111111", "positions_angstrom": [[1.491, 1.993, 8.809], [2.396, 4.195, 10.333], [9.067, 2.102, 5.303], [5.127, 9.033, 11.485], [9.126, 8.83, 7.46], [4.904, 4.283, 11.442], [10.117, 4.784, 8.184], [3.852, 3.66, 6.472], [1.049, 8.034, 7.527], [5.348, 8.242, 10.061], [8.272, 7.332, 5.46], [5.706, 0.946, 8.03], [7.128, 2.231, 9.642], [0.277, 10.144, 8.939], [5.2, 6.271, 7.086], [8.322, 10.027, 5.265], [3.523, 3.583, 8.032], [0.625, 0.968, 9.748], [3.49, 2.446, 13.812], [2.41, 2.218, 15.061], [1.663, 8.189, 12.726], [2.605, 4.09, 5.559], [10.39, 8.672, 8.463], [3.234, 1.112, 12.878], [9.974, 6.447, 12.045], [9.158, 2.16, 11.732], [7.793, 10.107, 11.424], [9.432, 6.343, 10.514], [1.323, 4.971, 5.934], [8.034, 4.657, 5.656], [4.728, 7.453, 6.08], [4.507, 6.543, 8.534], [7.152, 0.854, 8.781], [3.943, 8.838, 6.376], [2.787, 7.782, 10.266], [4.949, 4.838, 6.382], [10.06, 4.94, 9.775], [9.481, 3.463, 7.48], [6.614, 1.457, 5.584], [8.233, 0.871, 7.562], [0.058, 4.29, 5.194], [9.798, 1.704, 10.278], [2.892, 6.703, 19.144], [3.972, 7.921, 9.186], [1.112, 4.947, 7.562], [1.286, 8.006, 5.915], [1.636, 0.492, 10.934], [8.032, 1.035, 12.136], [4.82, 10.1, 5.95], [6.773, 6.34, 7.347], [7.862, 6.104, 10.393], [10.056, 7.639, 9.669], [9.26, 3.594, 5.863], [5.319, 1.043, 6.439], [2.696, 2.996, 9.285], [3.656, 2.037, 10.247], [3.153, 0.867, 11.291], [9.29, 6.03, 7.545], [9.034, 8.709, 5.836], [0.013, 8.662, 5.186], [8.076, 6.075, 6.464], [2.578, 8.879, 5.526], [1.52, 6.485, 5.437], [8.101, 0.973, 5.939], [6.474, 9.493, 12.216], [3.333, 4.492, 11.668], [2.819, 7.522, 11.89], [2.905, 5.963, 12.193], [3.565, 8.89, 7.955], [4.25, 2.17, 6.043], [4.237, 10.249, 10.951], [9.028, 9.163, 11.718], [6.971, 5.349, 22.107], [0.534, 7.43, 18.872], [4.259, 5.586, 22.207], [2.32, 8.599, 18.396], [1.591, 8.364, 16.425], [6.098, 3.748, 18.738], [7.426, 10.116, 9.826], [4.376, 1.684, 22.246], [8.283, 0.235, 22.249], [6.181, 0.337, 18.769], [2.648, 5.252, 16.781], [9.019, 7.568, 18.721], [8.479, 3.598, 11.955], [7.04, 7.277, 21.421], [1.477, 3.542, 20.638], [5.337, 7.299, 22.64], [0.057, 3.467, 22.226], [10.096, 3.366, 14.943], [0.167, 10.093, 14.064], [0.497, 1.613, 14.522], [10.46, 2.124, 12.682], [10.4, 9.22, 15.99], [8.533, 1.191, 19.851], [5.014, 2.678, 14.114], [9.633, 9.057, 22.042], [4.037, 8.675, 17.301], [4.262, 5.13, 18.385], [9.459, 7.854, 14.807], [9.89, 1.183, 18.242], [8.1, 8.035, 22.814], [8.386, 6.159, 20.276], [9.249, 5.086, 21.801], [5.766, 1.933, 20.814], [2.536, 3.013, 17.146], [2.79, 2.093, 21.165], [4.969, 5.374, 20.392], [3.596, 1.47, 17.826], [2.405, 4.999, 21.644], [3.054, 10.476, 22.406], [8.558, 8.99, 20.332], [6.461, 3.855, 20.659], [5.901, 0.545, 16.218], [3.289, 9.424, 20.064], [2.694, 3.874, 19.013], [10.332, 6.746, 22.287], [4.248, 8.913, 21.876], [10.191, 8.273, 13.022], [5.894, 9.328, 17.39], [4.706, 3.634, 22.721], [5.567, 10.494, 22.367], [8.094, 3.274, 21.705], [1.176, 10.341, 18.708], [4.482, 3.6, 16.872], [9.187, 3.969, 16.622], [7.167, 7.826, 17.944], [9.46, 1.778, 21.584], [5.339, 6.222, 17.138], [0.281, 0.329, 22.194], [0.455, 3.033, 17.578], [7.032, 6.574, 16.149], [6.903, 0.094, 20.741], [5.514, 1.946, 17.586], [8.387, 2.371, 17.398], [2.952, 7.327, 22.102], [1.762, 0.197, 20.673], [9.316, 9.425, 17.661], [1.369, 6.804, 20.895], [5.874, 8.748, 20.473], [0.41, 1.855, 20.04], [0.198, 5.099, 20.228], [0.911, 8.773, 21.01], [6.368, 8.442, 15.583], [7.903, 4.037, 10.181], [6.464, 4.326, 13.429], [3.732, 6.903, 15.522], [1.369, 5.778, 18.158], [10.494, 0.78, 16.274], [4.239, 8.135, 12.483], [8.926, 5.976, 17.325], [6.784, 7.073, 9.392], [6.27, 10.07, 14.654], [9.988, 4.233, 13.129], [5.664, 6.108, 14.52], [5.486, 2.821, 10.252], [7.691, 4.694, 15.438], [2.778, 3.622, 12.934]]}, "structure_after_r2SCAN": {"cell_angstrom": [10.5, 10.5, 28.0], "elements": "O O O Si O O Si Si O O O O O O Si O O Si Si O O O Si O O Si Si Si Si O O O Si Si O O O O O O O O O Si O Si O O O O O O Si Si Si O Si O Si O Si O O Si O Si Si O O O O O O O Hf Hf O O O Hf O O O Hf O Hf Hf O O O O Hf O Hf O O Hf O Hf O Hf O O Hf O Hf O O O O O O Hf O O O O Hf Hf Hf O O O O O Hf O Hf O O O Hf Hf Hf O O Hf O Hf O O O O O Li Pr Pr Li O O O Li Li Li O Li O O", "tags": "01010100010011000111100111110000001010000111001100110011100000001111001121211112211112222111111121111222212212222111221122211112121121122122112111111111111111", "positions_angstrom": [[1.491, 1.993, 8.809], [2.528, 4.208, 10.34], [9.067, 2.102, 5.303], [5.176, 9.046, 11.508], [9.126, 8.83, 7.46], [5.17, 4.397, 11.205], [10.117, 4.784, 8.184], [3.852, 3.66, 6.472], [1.049, 8.034, 7.527], [5.348, 8.21, 10.102], [8.272, 7.332, 5.46], [5.706, 0.946, 8.03], [7.147, 2.231, 9.625], [0.256, 10.169, 8.827], [5.2, 6.271, 7.086], [8.322, 10.027, 5.265], [3.523, 3.583, 8.032], [0.615, 0.942, 9.693], [3.864, 2.316, 13.621], [2.979, 2.215, 14.975], [1.673, 8.044, 12.705], [2.605, 4.09, 5.559], [10.39, 8.672, 8.463], [3.012, 1.113, 12.808], [9.962, 6.432, 12.045], [9.283, 2.112, 11.716], [7.845, 10.107, 11.393], [9.454, 6.331, 10.503], [1.323, 4.971, 5.934], [8.034, 4.657, 5.656], [4.728, 7.453, 6.08], [4.507, 6.543, 8.534], [7.152, 0.854, 8.781], [3.943, 8.838, 6.376], [2.81, 7.811, 10.28], [4.949, 4.838, 6.382], [10.119, 4.94, 9.77], [9.481, 3.463, 7.48], [6.614, 1.457, 5.584], [8.233, 0.871, 7.562], [0.058, 4.29, 5.194], [9.787, 1.676, 10.204], [3.551, 6.782, 18.893], [3.984, 7.935, 9.192], [1.112, 4.947, 7.562], [1.286, 8.006, 5.915], [1.663, 0.338, 10.786], [8.111, 1.025, 12.116], [4.82, 10.1, 5.95], [6.773, 6.34, 7.347], [7.904, 6.026, 10.363], [10.091, 7.637, 9.674], [9.26, 3.594, 5.863], [5.319, 1.043, 6.439], [2.708, 2.992, 9.287], [3.656, 2.009, 10.233], [3.12, 0.812, 11.216], [9.29, 6.03, 7.545], [9.034, 8.709, 5.836], [0.013, 8.662, 5.186], [8.076, 6.075, 6.464], [2.578, 8.879, 5.526], [1.52, 6.485, 5.437], [8.101, 0.973, 5.939], [6.531, 9.505, 12.209], [3.613, 4.519, 11.562], [2.886, 7.495, 11.892], [3.157, 5.953, 12.136], [3.565, 8.89, 7.955], [4.25, 2.17, 6.043], [4.311, 10.285, 10.993], [9.065, 9.143, 11.669], [7.673, 5.389, 21.826], [1.168, 7.488, 18.51], [4.961, 5.626, 21.926], [2.984, 8.659, 18.123], [2.246, 8.453, 16.128], [6.766, 3.8, 18.452], [7.421, 10.119, 9.814], [5.077, 1.723, 21.965], [8.985, 0.274, 21.968], [6.875, 0.361, 18.497], [3.442, 5.365, 16.538], [9.678, 7.534, 18.462], [8.631, 3.562, 11.962], [7.742, 7.316, 21.139], [2.179, 3.582, 20.357], [6.039, 7.339, 22.359], [0.759, 3.506, 21.945], [10.791, 3.359, 14.687], [0.375, 10.048, 13.896], [1.064, 1.592, 14.238], [10.642, 1.95, 12.517], [11.003, 9.284, 15.829], [9.212, 1.249, 19.581], [5.419, 2.204, 13.558], [10.335, 9.097, 21.761], [4.717, 8.757, 17.064], [5.004, 5.238, 18.065], [9.69, 7.845, 14.859], [10.561, 1.187, 17.993], [8.801, 8.074, 22.532], [9.088, 6.199, 19.995], [9.951, 5.126, 21.52], [6.468, 1.973, 20.532], [3.239, 3.128, 16.902], [3.491, 2.133, 20.884], [5.671, 5.413, 20.111], [4.265, 1.613, 17.688], [3.107, 5.039, 21.363], [3.756, 10.515, 22.125], [9.26, 9.03, 20.05], [7.163, 3.895, 20.378], [6.555, 0.645, 15.969], [3.982, 9.468, 19.782], [3.414, 3.99, 18.751], [11.034, 6.786, 22.005], [4.95, 8.953, 21.595], [10.232, 8.271, 12.998], [6.587, 9.408, 17.082], [5.408, 3.674, 22.44], [6.269, 10.534, 22.086], [8.796, 3.313, 21.424], [1.867, 10.38, 18.436], [5.224, 3.606, 16.441], [9.904, 3.99, 16.375], [7.986, 7.982, 17.458], [10.162, 1.818, 21.302], [6.14, 6.299, 16.853], [0.983, 0.368, 21.913], [1.138, 3.202, 17.298], [7.809, 6.71, 15.707], [7.605, 0.133, 20.46], [6.178, 2.008, 17.393], [9.074, 2.395, 17.102], [3.654, 7.366, 21.821], [2.464, 0.237, 20.392], [9.971, 9.638, 17.466], [2.071, 6.844, 20.614], [6.576, 8.787, 20.192], [1.106, 1.9, 19.75], [0.889, 5.146, 19.948], [1.613, 8.813, 20.728], [6.777, 8.515, 15.22], [7.941, 3.977, 10.195], [6.791, 4.149, 13.449], [4.499, 7.146, 15.299], [2.093, 5.811, 17.876], [11.27, 0.809, 16.034], [4.261, 8.196, 12.537], [9.548, 5.935, 17.1], [6.342, 6.516, 9.763], [6.666, 10.252, 14.354], [9.93, 4.518, 13.279], [6.33, 6.156, 14.215], [5.549, 2.745, 10.323], [8.508, 4.805, 14.957], [3.261, 3.618, 12.863]]}, "notes_on_the_results": {"known_limit": "Where our DFT code holds a lanthanide's 4f shell in the core, it uses pslibrary's PAW files with an added f projector. That projector was set by agreement with VASP, so a repeat in VASP isn't wholly independent. "}, "run_times": ["melt and quench of 2 cells with the learned potential PET-MAD, 64 runs (158 atoms): 2,025 to 6,160 s each on 4 vCPUs (AMD EPYC, Intel Xeon).", "r²SCAN relaxation in our DFT code, 128 runs (158 atoms): 114 to 981 s each on 16 vCPUs (AMD EPYC, Intel Xeon).", "HSE06 single point in our DFT code, 4 runs (158 atoms): 711 to 928 s each on 16 vCPUs (Intel Xeon)."]}